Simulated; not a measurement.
{"formula": "C15H20O4S", "space_group": "P-1", "property": "refractive index and optical absorption", "method": {"name": "r²SCAN+rVV10 by independent particles, moved to HSE06's gap, without excitons, local fields, phonons or spin–orbit coupling", "program": "dft", "known_error": "In our tests on three crystals of molecules or rare-gas atoms the refractive index was 6 to 9% too high, partly because their relaxed cells are denser than the measured ones."}, "notes": ["Local fields, which are strong in a molecule or a molecular ion, would lower the index most along its bonds, and can halve the birefringence, though they hardly changed a carbonate's.", "The onsets rest on HSE06's gap, which is too narrow in such crystals, and leave out excitons, which lower a real edge and so take back much of that error, or reverse it. In our two tests, that gap lay 0.3 and 0.4 eV above the measured edge of absorption.", "Coordinates of k are in the reciprocal axes of the conventional cell.", "The remaining notes are on the crystal's structure and ground state.", "In a crystal of molecules, the gap in r²SCAN+rVV10 was typically 35 to 45% narrower than by G₀W₀ in our tests."], "caution": "Some of these results are doubtful; see the notes after them.", "structure": {"cell": {"a": 7.485, "b": 9.544, "c": 10.82, "alpha": 115.47, "beta": 99.47, "gamma": 91.57}, "sites": [["C", "2i", 0.0101, 0.1994, 0.3161], ["C", "2i", 0.0383, 0.7459, 0.8965], ["C", "2i", 0.1279, 0.806, 0.8055], ["C", "2i", 0.1972, 0.7081, 0.9798], ["C", "2i", 0.2093, 0.8993, 0.3837], ["C", "2i", 0.2261, 0.5276, 0.66], ["C", "2i", 0.2471, 0.7474, 0.3535], ["C", "2i", 0.2616, 0.0186, 0.5187], ["C", "2i", 0.2849, 0.701, 0.7675], ["C", "2i", 0.2901, 0.4735, 0.7736], ["C", "2i", 0.3352, 0.7131, 0.459], ["C", "2i", 0.3392, 0.645, 0.8873], ["C", "2i", 0.3482, 0.9859, 0.6255], ["C", "2i", 0.3828, 0.8327, 0.5941], ["C", "2i", 0.47, 0.317, 0.0253], ["H", "2i", 0.0328, 0.1603, 0.0369], ["H", "2i", 0.0494, 0.8572, 0.6295], ["H", "2i", 0.0651, 0.3181, 0.3901], ["H", "2i", 0.0799, 0.5046, 0.6205], ["H", "2i", 0.1231, 0.1372, 0.275], ["H", "2i", 0.1387, 0.9245, 0.3011], ["H", "2i", 0.1516, 0.6238, 0.0148], ["H", "2i", 0.1909, 0.3651, 0.2304], ["H", "2i", 0.1858, 0.4057, 0.7912], ["H", "2i", 0.206, 0.6543, 0.2489], ["H", "2i", 0.2337, 0.1372, 0.541], ["H", "2i", 0.259, 0.8147, 0.0723], ["H", "2i", 0.2826, 0.9815, 0.9701], ["H", "2i", 0.2981, 0.4846, 0.5733], ["H", "2i", 0.3672, 0.5957, 0.4365], ["H", "2i", 0.386, 0.0759, 0.7318], ["H", "2i", 0.3667, 0.3675, 0.087], ["H", "2i", 0.4103, 0.4105, 0.7565], ["H", "2i", 0.4324, 0.1914, 0.9663], ["H", "2i", 0.4673, 0.3658, 0.9504], ["O", "2i", 0.0838, 0.3925, 0.185], ["O", "2i", 0.1957, 0.966, 0.887], ["O", "2i", 0.4122, 0.342, 0.3278], ["O", "2i", 0.4368, 0.0748, 0.1511], ["S", "2i", 0.4748, 0.7837, 0.7292]], "relaxed_in": "r²SCAN+rVV10", "starting_structure": "a measured one from the Crystallography Open Database"}, "values": {"refractive_index_at_long_wavelengths": 1.67, "electronic_permittivity": 2.8, "refractive_index_at_589_nm": 1.7, "refractive_index_at_589_nm_by_polarisation": {"at 18° from a": 1.59, "at 51° from b": 1.73, "at 36° from c": 1.76}, "birefringence_at_long_wavelengths": 0.151, "birefringence_at_589_nm": 0.168, "abbe_number": 41, "onset_of_direct_absorption_at_1_per_μm_eV": 5.55, "onset_above_band_gap_eV": 0.82, "onset_of_direct_absorption_at_10_per_μm_eV": 5.68, "direct_absorption_at_589_nm_per_μm": 0, "efficiency_of_an_ideal_solar_cell_0.5_μm_thick_by_direct_absorption_percent": 0.0}, "ground_state": {"method": "r²SCAN+rVV10", "program": "dft", "energy_above_hull_meV_per_atom": 180, "magnetic_order": "none"}, "notes_on_the_results": {"notes": ["Every transition is moved up by 1.16 eV, which makes the least direct gap 4.81 eV, as in HSE06. The band gap in HSE06 is 4.73 eV, and without phonons nothing is absorbed between the two.", "The transition across r²SCAN+rVV10's least direct gap, at a point near k = (0.33, −0.42, 0.17), is forbidden or nearly so: its Kane energy 2|p|²/m is under 0.01 eV. The first transition at that point whose mean Kane energy is 1 eV or more lies 1.06 eV higher.", "Direct absorption that is under 1 per μm, but can still matter in a thick piece, begins at the least direct gap of 4.81 eV.", "Some polarisation reaches 1 per μm at 4.81 eV, but from 4.88 to 5.05 eV none does, and only at 5.83 eV do they all. The first polarisation lies at 43° from c and the last at 16° from a, 81° apart. In between, the strongest absorption falls back to 0.03 per μm, at 4.92 eV.", "Up to 12 eV, the mean ε₂, smoothed by 0.1 eV, has peaks of 2.9 at 6.0 eV and 2.6 at 6.5 eV.", "A weaker band lies below the main absorption, and the onset at 1 per μm may be either's.", "The remaining notes are on the crystal's structure and ground state.", "Its volume ends 6% smaller than in the measured structure from which it began. The calculation leaves out thermal and zero-point expansion."]}, "run_times": {"this_property": ["HSE06 single point with band energies (80 atoms, 12 k-points, bands at 7 k-points): 65 s on 32 vCPUs (Intel Xeon).", "r²SCAN+rVV10 single point with independent-particle optics (80 atoms, 36 k-points, 287 bands, k·p interpolation between the k-points): 93 s on 16 vCPUs (Intel Xeon).", "r²SCAN+rVV10 single point with independent-particle optics (80 atoms, 36 k-points, 1 k-point for the optics, 115 empty bands): 54 s on 16 vCPUs (Intel Xeon).", "Together these used 74 vCPU-minutes."]}}